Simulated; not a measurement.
{"formula": "Zr3Pd2Zn7", "space_group": "R-3m", "property": "plasma frequency and Fermi velocity", "method": {"name": "r²SCAN", "program": "The DFT code and BoltzTraP2 26.3.1", "known_error": "In our tests on 28 metals, its plasma frequencies missed the measured ones by 13% in the median and were mostly too high, most of all in the magnets Fe and FeSn, at 1.7 and 2.6 times the measured."}, "notes": ["BoltzTraP2 interpolated the bands from 826 irreducible k-points. The sums over the Fermi surface are at 300 K, without spin–orbit coupling. The plasma frequency is Drude's, unscreened. All electrons are taken to have one mean free path λ, which isn't calculated. Correlations that make electrons heavier are left out.", "These are the figures of the magnetic order that is given, and can change much with that order.", "The remaining notes are on the crystal's structure and ground state.", "r²SCAN can give a metal moments that are too large, or that the real one lacks, and can choose the wrong order."], "structure": {"cell": {"a": 5.153, "c": 25.343}, "sites": [["Zr", "3a", 0, 0, 0], ["Zr", "6c", 0, 0, 0.1451], ["Pd", "6c", 0, 0, 0.3344], ["Zn", "3b", 0, 0, 0.5], ["Zn", "18h", 0.1644, 0.8356, 0.2495]], "relaxed_in": "r²SCAN", "starting_structure": "a calculated one from the Alexandria database"}, "values": {"plasma_frequency_eV": 3.45, "rms_fermi_velocity_1e5_m_per_s": 3.73, "resistivity_times_mean_free_path_1e-16_ohm_m2": 16.3, "lowest_plasma_frequency_eV": 3.32, "highest_plasma_frequency_eV": 3.7, "resistivity_times_mean_free_path_along_best_axis_1e-16_ohm_m2": 14.9, "resistivity_times_mean_free_path_along_worst_axis_1e-16_ohm_m2": 17.1, "spin_polarisation_of_current_percent": -7}, "ground_state": {"method": "r²SCAN", "program": "dft", "energy_above_hull_meV_per_atom": 45, "magnetic_order": "ferromagnetic"}, "notes_on_the_results": {"notes": ["The plasma frequency is 3.32 eV in the ab plane and 3.70 along c, with a root mean square of 3.45.", "The resistivity times λ is 17.1 × 10⁻¹⁶ Ω m² in the ab plane and 14.9 along c, with a harmonic mean of 16.3.", "The mean plasma frequency is 2.36 eV for the majority spin and 2.52 eV for the minority spin, which add in squares. In these sums the two spins have 0.29 and 0.24 states per eV and atom, with root-mean-square velocities of 3.44 and 4.04 × 10⁵ m/s. With one relaxation time, the current's spin polarisation is 7%, in favour of the minority spin."]}, "run_times": {"this_property": ["r²SCAN single point with band energies, 8 runs (12 atoms, 784 k-points, spin-polarised): from 42 s (bands at 50 k-points) to 1.9 min (bands at 320 k-points) on 16 vCPUs (Intel Xeon), summing to 9.4 min.", "BoltzTraP2, band interpolation and Boltzmann transport, 4 runs (12 atoms, 16 bands): from 5 s (50 irreducible k-points) to 8 s (826 irreducible k-points) on 4 vCPUs (Intel Xeon), summing to 24 s.", "Together these used 2.5 vCPU-hours."]}}